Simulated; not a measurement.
{"material": "Two layers of GaSe, parallel, at +4% biaxial strain", "series": ["Two layers of GaSe, parallel: the biaxial strain changes"], "method": "Plane-wave PAW DFT in VASP, with static nuclei and a dipole correction, for a free-standing stack. It's relaxed in r²SCAN+rVV10 at 480 eV and 12×12 k-points, and again in each of rev-vdW-DF2, optB86b-vdW and LDA, on that method's own lattice. The lattice is the lone layer's, with the stated strain (positive is tensile). HSE06-D3(BJ) gives single points on the r²SCAN+rVV10 structures, at 350 eV and 9×9 k-points. Levels are generalised Kohn–Sham ones, on the mesh and the lines of symmetry, or for HSE06 on its mesh and at the main method's edges and valleys. Spin–orbit coupling is left out unless it's named, and starts with spin were tried in r²SCAN+rVV10. Each layer's type of structure is assumed, and it may never have been made in that form. The whole upper layer is shifted along the cell's long diagonal, and at each shift only its mean place in the plane is held. Each stacking keeps its symmetry, which in the hollows is threefold. Barriers and stresses are read from a Fourier series through those energies and slopes. Real bilayers switch by moving their walls, so the barrier gives no coercive field. The FFT grids are set by hand, so that compared runs share them, and VASP warns wherever one is under its accurate size.", "definitions": "In the eclipsed stacking the facing anions lie over each other, and the hollow ones are a third and two thirds of the cell's long diagonal from it. A stacking's letters are its planes' sites from the bottom, with capitals for the anions and a space between layers. Two layers are parallel if the sites run the same way from the first plane of each to its second. The binding energy is against the layers alone on the same lattice, per area of one interface, and a spacing is between the facing planes of atoms. The potential's step is the electrostatic potential in the vacuum above less that below, and so is positive where the dipole points up. An electron's vacuum level is that much higher below than above. The polarisation is the dipole per area, which is ε₀ times the step. The moved electrons are those that cross the middle of a gap as the layers are put together.", "known_errors": ["Against measurements, r²SCAN+rVV10's mean absolute error, as a share of their mean, is 16% for the steps of BN's and four dichalcogenides' parallel stacks of 2 to 6 layers (chiefly Wang et al., arXiv:2108.07659, and Cao et al., arXiv:2407.20303; 14 values, mostly too low; 18% in changes between like cases, with 13 of 16 the right way; mark met); 2.8% for a BN bilayer's steps up to 1.7 GPa (arXiv:2609.30491; 5 values, mostly too high; 13% in changes between like cases, with 10 of 10 the right way; mark met); 6% for the splittings at K between the layers of WSe₂ (2 values; 36% in changes between like cases, with 1 of 1 the right way; mark met); 7% for bilayers' shear modes (10 values, mostly too low; 29% in changes between like cases, with 4 of 4 the right way; mark met); 6% for their breathing modes (7 values, mostly too low; 48% in changes between like cases, with 5 of 5 the right way; mark met); 51% for a shear wall's width in WS₂ (Weston et al., arXiv:1911.12664, who don't define it; 1 value, too high; mark missed); 0.3% for hexagonal layers' lattice constants, against their bulk crystals' (11 values, mostly too high; 2.2% in changes between like cases, with 53 of 53 the right way; mark met); 1.6% for the distances between layers' middles, against their bulk crystals' (13 values, mostly too high; 3.4% in changes between like cases, with 67 of 67 the right way; mark met). The marks are our own, and were set beforehand.", "Barriers and binding energies weren't checked against measurements. In an early sample of these bilayers, the bridge's energy differs from the RPA's by 6% (40 cases, and 30% at worst) in r²SCAN+rVV10, and by 77% (40 cases, mostly above, and 124% at worst) in HSE06-D3(BJ). Neither the RPA nor HSE06-D3(BJ) has its own spacings, on which that energy depends steeply.", "The LDA has no long-range dispersion. Its binding energies in an early sample of bilayers differ from r²SCAN+rVV10's by 34% (144 cases, mostly below, and 50% at worst).", "In an early sample, Quantum ESPRESSO differs from VASP by 7% (47 cases, mostly below, and at worst −9.9 against +1.9 mV) in the step, and 11% (56 cases, mostly below, and 18% at worst) in the bridge's energy. Each such percentage is the sum of the differences' sizes over the sum of the values'. A later case can differ by more than the sample's worst.", "A Janus layer's own step differs between the codes through Quantum ESPRESSO's potentials, which were made for PBE. In one MoSSe layer its step is 11% under VASP's with PseudoDojo's and 5% over with SG15's, while harder potentials move VASP's by under 2%.", "Band edges and gaps weren't checked against measurements. These methods' gaps, HSE06's included, are usually under a free layer's quasiparticle gap."], "layers_from_the_bottom": [{"layer": "GaSe", "structure": "of GaSe's type", "r²SCAN+rVV10": {"own_lattice_constant_A": 3.751, "strain_percent": 4.0, "size_of_its_own_step_V": 0.0}}], "symmetry": "The two hollow stackings are each other's mirror images, with the same energy and opposite dipoles. So only the first is listed, and the bridge and the eclipsed stacking have no vertical dipole.", "lattice_constant_A": {"r²SCAN+rVV10": 3.901, "rev-vdW-DF2": 3.934, "optB86b-vdW": 3.924, "LDA": 3.855}, "binding_energy_in_the_lower_hollow_meV_per_A2": {"r²SCAN+rVV10": 14.54, "LDA": 9.91}, "stackings": {"first hollow": {"sites": "AbbA BccB", "spacing_A": {"r²SCAN+rVV10": 3.218, "rev-vdW-DF2": 3.123, "optB86b-vdW": 3.121, "LDA": 2.991}, "potential's_step_mV": {"r²SCAN+rVV10": -9.2, "rev-vdW-DF2": -12.6, "optB86b-vdW": -13.0, "LDA": -18.3, "HSE06-D3(BJ)": -6.8}, "upward_force_left_on_the_upper_layer_eV_per_A_per_cell": {"HSE06-D3(BJ)": -0.075}, "electrons_moved_up_1e12_per_cm2": {"r²SCAN+rVV10": [0.62]}, "rise_of_the_mean_potential_at_the_atoms_between_the_layers_mV": {"r²SCAN+rVV10": -10.9, "rev-vdW-DF2": -15.0, "rev-vdW-DF2 with spin–orbit coupling": -15.2, "optB86b-vdW": -15.1, "LDA": -22.3, "HSE06": -7.8}, "shear_mode_of_rigid_layers_per_cm": {"r²SCAN+rVV10": 14.4, "optB86b-vdW": 14.7, "LDA": 16.0}, "breathing_mode_of_rigid_layers_per_cm": {"r²SCAN+rVV10": 25.3, "rev-vdW-DF2": 25.6, "optB86b-vdW": 25.8, "LDA": 26.6}, "gap_eV": {"r²SCAN+rVV10": 1.137, "rev-vdW-DF2": 0.6, "rev-vdW-DF2 with spin–orbit coupling": 0.589, "optB86b-vdW": 0.669, "LDA": 0.705, "HSE06": 1.52}, "valence_and_conduction_edges_against_the_vacuum_above_eV": {"r²SCAN+rVV10": [-5.605, -4.468], "rev-vdW-DF2": [-5.575, -4.976], "rev-vdW-DF2 with spin–orbit coupling": [-5.559, -4.97], "optB86b-vdW": [-5.539, -4.87], "LDA": [-5.484, -4.779], "HSE06": [-5.838, -4.317]}, "their_places": {"r²SCAN+rVV10": ["0.15 of the way from Γ to K, with 50% and 50% on the layers from the bottom", "Γ, with 49% and 51% on the layers from the bottom"], "rev-vdW-DF2 with spin–orbit coupling": ["0.19 of the way from Γ to K, with 49% and 51% on the layers from the bottom", "Γ, with 48% and 52% on the layers from the bottom"], "HSE06": ["0.15 of the way from Γ to K, with 50% and 50% on the layers from the bottom", "Γ, with 49% and 51% on the layers from the bottom"]}}, "bridge": {"sites": "midway between the hollows", "energy_over_the_first_hollow_meV_per_cell": {"r²SCAN+rVV10": 17.7, "LDA": 20.15, "HSE06-D3(BJ)": 26.08}, "spacing_A": {"r²SCAN+rVV10": 3.357, "LDA": 3.152}, "upward_force_left_on_the_upper_layer_eV_per_A_per_cell": {"HSE06-D3(BJ)": -0.074}}, "eclipsed": {"sites": "AbbA AbbA", "energy_over_the_first_hollow_meV_per_cell": {"r²SCAN+rVV10": 80.59, "LDA": 76.44, "HSE06-D3(BJ)": 122.43}, "spacing_A": {"r²SCAN+rVV10": 3.978, "rev-vdW-DF2": 3.874, "optB86b-vdW": 3.867, "LDA": 3.817}, "upward_force_left_on_the_upper_layer_eV_per_A_per_cell": {"HSE06-D3(BJ)": -0.068}}}, "sliding_between_the_hollows": {"change_in_the_step_from_the_first_to_the_second_mV": {"r²SCAN+rVV10": 18.3, "rev-vdW-DF2": 25.2, "optB86b-vdW": 26.0, "LDA": 36.5, "HSE06-D3(BJ)": 13.6}, "half_the_change_in_polarisation_pC_per_m": {"r²SCAN+rVV10": 0.081, "rev-vdW-DF2": 0.111, "optB86b-vdW": 0.115, "LDA": 0.162, "HSE06-D3(BJ)": 0.06}, "methods_agree_on_that_change's_sign": "yes", "barrier_from_the_lower_hollow_meV_per_cell": {"r²SCAN+rVV10": 17.7, "LDA": 20.15}, "barrier_from_the_lower_hollow_meV_per_A2": {"r²SCAN+rVV10": 1.343, "LDA": 1.566}, "largest_shear_stress_out_of_the_lower_hollow_MPa": {"r²SCAN+rVV10": 294.0, "LDA": 361.0}}, "lone_wall_between_opposite_domains": {"model": "These are worked out from each method's sliding curve and the layer's stiffness, by the continuum Frenkel–Kontorova model of two flat sheets that share the strain, and not from a cell with a wall in it. A shear wall runs along the slip, and a tensile one across it. The width is the slip over its steepest gradient.", "layer's_C11_and_C12_N_per_m": {"r²SCAN+rVV10": [61.0, 10.8], "rev-vdW-DF2": [53.8, 7.9], "optB86b-vdW": [54.8, 8.3], "LDA": [59.7, 9.2]}, "shear_wall's_energy_eV_per_nm": {"r²SCAN+rVV10": 0.692, "optB86b-vdW": 0.686, "LDA": 0.746}, "shear_wall's_width_nm": {"r²SCAN+rVV10": 3.85, "optB86b-vdW": 3.62, "LDA": 3.53}, "tensile_wall's_energy_eV_per_nm": {"r²SCAN+rVV10": 1.079, "optB86b-vdW": 1.053, "LDA": 1.147}, "tensile_wall's_width_nm": {"r²SCAN+rVV10": 6.0, "optB86b-vdW": 5.55, "LDA": 5.43}}, "r²SCAN+rVV10_along_the_long_diagonal": {"shift_from_the_eclipsed_stacking_A": [0.0, 1.126, 2.252, 2.815, 3.378], "energy_meV_per_cell": [80.59, 51.84, 0.0, 10.05, 17.7], "spacing_A": [3.978, 3.651, 3.218, 3.295, 3.357], "potential's_step_mV": [0.0, -1.6, -9.2, -5.8, 0.0]}, "second_code": {"method": "rev-vdW-DF2 in Quantum ESPRESSO, with PseudoDojo's norm-conserving potentials at 90 Ry, on VASP's structures", "bridge's_energy_over_the_first_hollow_meV_per_cell": {"Quantum ESPRESSO": 16.51}, "first_hollow's_step_mV": {"VASP": -12.6, "Quantum ESPRESSO": -12.6}}, "r²SCAN+rVV10_structure_in_the_first_hollow": {"cell_A": [[3.3783, -1.9505, 0.0], [3.3783, 1.9505, 0.0], [0.0, 0.0, 27.0]], "fractional_positions": {"Se": "0.0000 0.0000 0.2691; 0.0000 0.0000 0.4404; 0.3333 0.3333 0.5596; 0.3333 0.3333 0.7309", "Ga": "0.3333 0.3333 0.3096; 0.3333 0.3333 0.3999; 0.6667 0.6667 0.6001; 0.6667 0.6667 0.6904"}}, "run_times": ["rev-vdW-DF2 single point in Quantum ESPRESSO, 2 runs (8 atoms): 348 to 496 s each on 16 vCPUs (AMD EPYC)."]}